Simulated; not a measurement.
{"formula": "SrPtBr6", "space_group": "C2/c", "property": "band gap", "method": {"name": "HSE06, without phonons or spin–orbit coupling, but for the values that name the coupling", "program": "dft", "known_error": "In our tests on nine compounds of Pd, Pt or Ir without moments, none an oxide, fluoride or chloride, HSE06 missed the measured gap by 0.3 eV on average, either way."}, "notes": ["HSE06's band edges were sought on its k-mesh, at points where the ground state's bands lie at or near their edges, and where its own levels pointed to a narrower gap. So a place that symmetry doesn't fix is usually taken from those bands, and is only rough.", "The change that spin–orbit coupling makes to the gap is from HSE06 made self-consistent with it.", "Coordinates of k are in the reciprocal axes of the conventional cell."], "caution": "The crystal's structure or ground state is in some doubt; see the notes after the results.", "structure": {"cell": {"a": 9.888, "b": 8.863, "c": 10.704, "beta": 87.5}, "sites": [["Sr", "4e", 0, 0.0352, 0.25], ["Pt", "4c", 0.25, 0.25, 0], ["Br", "8f", 0.0168, 0.3182, 0.0751], ["Br", "8f", 0.1867, 0.2772, 0.7792], ["Br", "8f", 0.1855, 0.0203, 0.4985]], "relaxed_in": "r²SCAN+rVV10", "starting_structure": "a calculated one from the Alexandria database"}, "values": {"band_gap_eV": 2.36, "gap_type": "indirect", "valence_top_at": "near k = (0.37, 0.03, 0.32)", "conduction_bottom_at": "zone-boundary point k = (1, 0, 0)", "least_direct_gap_eV": 2.45, "least_direct_gap_at": "near k = (0.23, 0, 0.04)", "band_gap_with_spin_orbit_eV": 2.34, "least_direct_gap_with_spin_orbit_eV": 2.38}, "ground_state": {"method": "r²SCAN+rVV10", "program": "dft", "energy_above_hull_meV_per_atom": 0, "band_gap_eV": 1.59, "band_gap_with_spin_orbit_eV": 1.57, "magnetic_order": "none"}, "notes_on_the_results": {"notes": ["The remaining notes are on the crystal's structure and ground state.", "The crystal's relaxation moved far from the starting structure."]}, "run_times": {"this_property": ["HSE06 single point with band energies (16 atoms, 30 k-points, bands at 7 k-points): 30 s on 32 vCPUs (Intel Xeon).", "HSE06 single point with band energies (16 atoms, 8 k-points, bands at 2 k-points): 20 s on 16 vCPUs (Intel Xeon).", "HSE06+SOC single point with band energies (16 atoms, 8 k-points, bands at 2 k-points): 1.9 min on 32 vCPUs (Intel Xeon).", "Together these used 81 vCPU-minutes."]}}